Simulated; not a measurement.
{"formula": "Sr3O2(PO4)", "space_group": "Cmc2_1", "property": "band gap and magnetic moments under pressure", "method": {"name": "r²SCAN, from cells of slightly less and more volume with the shape and atoms relaxed, at 0 K", "program": "dft", "known_error": "In our tests of r²SCAN on nine mostly stiff crystals without moments, the gap's dE/d ln V was on average 1.0 eV from the measured one and its dE/dP 7 meV per GPa, though a soft crystal's error per GPa can be many times that, and those tests say nothing of a magnet's slopes."}, "notes": ["The remaining notes are on the crystal's structure and ground state.", "Where the moments lie on non-metals, the gap in r²SCAN can be far narrower than a hybrid functional's.", "r²SCAN can choose the wrong magnetic order, or give one to a crystal that really has none."], "caution": "Some of these results are doubtful; see the notes after them.", "values": {"gap_slope_with_pressure_meV_per_GPa": -8.0, "gap_slope_with_log_volume_eV": 0.47, "least_direct_gap_slope_with_log_volume_eV": 0.47, "log_moment_slope_with_log_volume": 0.17, "hydrostatic_bulk_modulus_GPa": 59.0}, "structure": {"cell": {"a": 9.858, "b": 12.393, "c": 5.258}, "sites": [["Sr", "4a", 0, 0.1047, 0], ["Sr", "8b", 0.1942, 0.3881, 0.0348], ["P", "4a", 0, 0.3037, 0.5776], ["O", "4a", 0, 0.2958, 0.284], ["O", "4a", 0, 0.4223, 0.6714], ["O", "8b", 0.1276, 0.2471, 0.688], ["O", "8b", 0.1633, 0.0084, 0.2691]], "relaxed_in": "r²SCAN", "starting_structure": "a calculated one from the Alexandria database"}, "ground_state": {"method": "r²SCAN", "program": "dft", "energy_above_hull_meV_per_atom": 101, "band_gap_eV": 1.52, "magnetic_order": "antiferromagnetic"}, "notes_on_the_results": {"notes": ["With 2% less and more volume (steps of 0.02 in ln V), and the shape and atoms relaxed, in the same magnetic order, the pressure changes by +1.27 and −1.09 GPa, which is a bulk modulus of 59.0 GPa. Each 1% of volume changes a by 0.28%, b by 0.57% and c by 0.15%.", "The r²SCAN gap changes by −10 meV when squeezed and by +9 meV when stretched, so dE/d ln V is 0.47 eV and dE/dP is −8.0 meV per GPa.", "The gap stays direct, so the least direct gap has nearly the same slope.", "The integral of the spin density's size, which is 0.10 μB per atom, changes by −0.33% when squeezed and by +0.36% when stretched, so d ln m/d ln V is 0.17.", "A slope of under 1 eV in the volume is within the method's error, so even its sign is unsure.", "The remaining notes are on the crystal's structure and ground state.", "In its magnetic order, a distortion strains the crystal by up to 0.4% and shifts atoms by up to 0.08 Å, which is averaged out in the structure that is given."]}, "run_times": {"this_property": ["r²SCAN relaxation in a fixed cell, 7 runs (40 atoms, 4×4×4 k-mesh, spin-polarised): from 1.9 min (3 steps) to 2.8 min (6 steps) on 16 vCPUs (Intel Xeon), summing to 15 min.", "r²SCAN single point with band energies, 3 runs (40 atoms, 4×4×4 k-mesh, spin-polarised): from 2.3 min to 3.1 min (both of those: bands at 45 k-points) on 16 vCPUs (Intel Xeon), summing to 8.2 min.", "Together these used 6.3 vCPU-hours."]}}